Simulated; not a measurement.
{"material": "P6₃/mmc C(0001) on P6/mmm YCu₅(0001)", "family": "joints between two conductors", "design": {"substrate": "YCu5", "film": "C P6_3/mmc", "fit": 1}, "method": "One abrupt interface between two stoichiometric slabs in vacuum, at 0 K, with the film strained to the substrate. Indices are on the axes of each space group's standard setting. Each crystal was relaxed beforehand in r²SCAN+rVV10 in VASP. The learned potential PET-MAD ranked its faces and endings, and with D3 chose the arrangement, and but for magnetic metals and some other magnets set the film's thinning and inner displacements and each slab's far face, which DFT holds as they are. r²SCAN+rVV10 in our DFT code (PAW, 480 eV, dipole correction) relaxed up to 6 Å on each side of the interface, and the same atoms of each slab alone, for up to three pairs of endings. The values are those of the pair with the highest work of separation less the cost of its two cuts, which is the potential's less what the bare slabs gain in DFT.", "check_against_measurements": {"summary": "The works were compared with published values for 30 pairs. The 6 pairs of solid elements, whose values rest on estimated surface energies, were 0.27 J/m² off (root mean square), but the 24 of a metal on a carbide, nitride or boride, mostly measured as liquid drops and then raised by 28% (the median by which the solid metals' calculated surface energies exceed their liquids' measured surface tensions), were 1.3 J/m² too high on average, and their differences hardly beat predicting none (1.15 against 1.26 J/m²). The work functions of 41 faces, nearly all of elements, were 0.31 eV off, and 0.11 eV too low on average. Works between other compounds, and the distance, are unchecked. About a fifth of the library was added after this comparison: most of its magnets, ordered alloys and semimetals, every crystal of over 24 atoms, and those with Pr, Nd or a noble gas.", "properties": {"work of separation": {"bar": "missed, with an error in a change of 1.18 J/m², against a bar of 0.45 and 1.44 for predicting no change", "least_change_taken_as_resolved": "1.45 J/m²"}, "contact potential": {"bar": "missed, with an error in a change of 0.41 eV, against a bar of 0.30 and 0.82 for predicting no change", "least_change_taken_as_resolved": "0.45 eV"}}}, "warnings": ["Nothing tests how far the two crystals would react in time, or whether this interface could be grown. Other faces, endings or oxygen contents can give very different values."], "caution": "Some of these results are doubtful; see the notes after them.", "substrate": {"formula": "YCu5", "space_group": "P6/mmm", "lattice_lengths_A": [4.995, 4.995, 4.01], "face": "(0001)", "cells_in_the_ending": 1, "outer_planes_before_relaxing": "YCu₂, Cu₃ at 2.0 Å", "on_the_relaxed_bare_face": "each element's outermost atom lies at a depth of 0.0 Å for Cu and 0.1 Å for Y", "bare_work_function_eV": 4.13}, "film": {"formula": "C", "space_group": "P6_3/mmc", "lattice_lengths_A": [2.456, 2.456, 6.64], "face": "(0001)", "cells_in_the_ending": 1, "outer_planes_before_relaxing": "C₂, C₂ at 3.3 Å", "note": "The lattice lengths are the unstrained crystal's, and the bare levels the strained film's.", "bare_work_function_eV": 4.44}, "fit": "4 cells of C(0001) on 1 of YCu₅(0001), with [2-1-10] along [11-20], in 21.6 Å² and 50 atoms; the film is strained by +1.7% and +1.7% in the plane and +0.4% along its normal", "values": {"work_of_separation_J_per_m2": 1.03, "shortest_distance_across_A": 2.21, "contact_potential_eV": 0.31}, "standard_errors": {}, "definitions": {"work_of_separation_J_per_m2": "The energy to part the interface into two relaxed slabs, with the film still strained.", "shortest_distance_across_A": "The shortest distance between an atom of the substrate and one of the film.", "contact_potential_eV": "The film's work function less the substrate's, on the bare faces that join."}, "search": ["the learned potential PET-MAD, with D3's dispersion, relaxed 32 placings of 2 pairs of endings, and has a work of separation of 0.96 J/m² for this one", "YCu₅ ends, before relaxing and in one cell of its face, in YCu₂, Cu₃ at 2.0 Å", "C ends, before relaxing and in one cell of its face, in C₂, C₂ at 3.3 Å"], "other_endings": ["in the same DFT with YCu₅ ending in Cu₃, YCu₂ at 2.0 Å, which ranks 0.56 J/m² behind: contact potential −0.18 eV and work of separation 0.48 J/m², with a bare work function of 4.62 eV for YCu₅ and C–Cu nearest across (its joined cell's furthest atom, of C, moved 0.15 Å; less sure, for a rearranged bare slab)"], "bonding": "shortest distance across 2.21 Å (C–Cu, the film's atom first); contacts within 1.17 times their covalent radii and 0.7 Å of both atoms' shortest: C–Cu 9.3 per nm² at 2.21–2.22 Å, C–Y 27.8 per nm² at 2.69–2.70 Å", "structure": {"cell_A": [[4.995, 0.0, 0.0], [-2.497, 4.326, 0.0], [0.0, 0.0, 35.84]], "symbols": "Cu Cu Cu Y Cu Cu Cu Cu Cu Y Cu Cu Cu Cu Cu Y Cu Cu C C C C C C C C C C C C C C C C C C C C C C C C C C C C C C C C", "substrate_atoms": 18, "positions_from_the_learned_potential_A": [[3.74, 2.16, 6.62], [2.49, 0.0, 6.62], [1.24, 2.16, 6.62], [2.5, 4.33, 8.49], [0.0, 2.88, 8.56], [2.5, 1.44, 8.56], [3.75, 2.16, 10.54], [-0.0, 4.33, 10.54], [1.25, 2.16, 10.55], [4.99, 0.0, 12.46], [-0.0, 2.88, 12.55], [2.5, 1.44, 12.55], [3.74, 2.16, 14.53], [2.49, 0.0, 14.53], [1.24, 2.16, 14.54], [2.49, 4.32, 16.42], [-0.01, 2.89, 16.49], [2.49, 1.44, 16.49], [2.5, 1.47, 29.22], [3.75, 0.75, 29.22], [2.52, 1.48, 25.7], [2.52, 0.03, 25.7], [1.25, 0.74, 22.2], [2.5, 0.02, 22.2], [1.23, 0.72, 18.81], [-1.27, 3.61, 18.8], [0.01, 1.47, 29.22], [1.26, 0.75, 29.22], [0.02, 1.48, 25.7], [0.02, 0.03, 25.7], [3.75, 0.74, 22.2], [0.0, 0.02, 22.2], [3.74, 0.72, 18.81], [1.24, 3.61, 18.8], [1.26, 3.64, 29.22], [2.5, 2.92, 29.22], [1.27, 3.64, 25.7], [1.27, 2.2, 25.7], [0.0, 2.9, 22.2], [1.25, 2.18, 22.2], [-0.01, 2.88, 18.73], [-0.01, 1.43, 18.81], [-1.24, 3.64, 29.22], [0.01, 2.92, 29.22], [-1.23, 3.64, 25.7], [-1.23, 2.2, 25.7], [2.5, 2.9, 22.2], [-1.25, 2.18, 22.2], [2.49, 2.89, 18.8], [2.49, 1.44, 18.73]], "relaxed_positions_A": [[3.74, 2.16, 6.62], [2.49, 0.0, 6.62], [1.24, 2.16, 6.62], [2.5, 4.33, 8.49], [0.0, 2.88, 8.56], [2.5, 1.44, 8.56], [3.75, 2.16, 10.54], [-0.0, 4.33, 10.54], [1.25, 2.16, 10.55], [4.99, 0.0, 12.56], [-0.0, 2.88, 12.55], [2.49, 1.44, 12.55], [3.74, 2.16, 14.56], [2.49, 0.0, 14.56], [1.24, 2.16, 14.57], [2.49, 4.33, 16.57], [-0.02, 2.89, 16.54], [2.5, 1.44, 16.54], [2.5, 1.46, 29.07], [3.75, 0.74, 29.07], [2.52, 1.46, 25.55], [2.52, 0.02, 25.55], [1.26, 0.74, 22.17], [2.51, 0.02, 22.17], [1.23, 0.72, 18.85], [-1.27, 3.61, 18.85], [0.0, 1.46, 29.07], [1.25, 0.74, 29.07], [0.02, 1.46, 25.55], [0.02, 0.02, 25.55], [3.76, 0.74, 22.17], [0.01, 0.02, 22.17], [3.74, 0.72, 18.85], [1.24, 3.61, 18.85], [1.25, 3.63, 29.07], [2.5, 2.91, 29.07], [1.27, 3.63, 25.55], [1.27, 2.19, 25.55], [0.01, 2.9, 22.17], [1.26, 2.18, 22.17], [-0.01, 2.88, 18.75], [-0.01, 1.44, 18.85], [-1.24, 3.63, 29.07], [0.01, 2.91, 29.07], [-1.23, 3.63, 25.55], [-1.23, 2.19, 25.55], [2.51, 2.9, 22.17], [-1.24, 2.18, 22.17], [2.49, 2.89, 18.85], [2.48, 1.45, 18.75]], "largest_force_eV_per_A": 0.02}, "notes_on_the_results": {"warnings": ["C has few states at its Fermi level, which its faces, strain or doping can therefore move, and it's calculated without spin–orbit coupling.", "The joined cell has rearranged, moving an atom of C in C by 1.5 Å, and another search could end elsewhere.", "Alone, the slab of C has rearranged, moving an atom of C by 1.4 Å, much as in the joined cell. Its bare levels are that slab's, and the work is measured against it."]}, "run_times": ["structure search with the learned potential PET-MAD and D3 (50 atoms): 182 s on 16 vCPUs (AMD EPYC).", "r²SCAN+rVV10 relaxation of a slab in our DFT code, 5 runs (18 to 50 atoms): 27 to 88 s each on 16 vCPUs (AMD EPYC).", "r²SCAN+rVV10 single point of a slab in our DFT code, 5 runs (18 to 50 atoms): 46 to 191 s each on 16 vCPUs (AMD EPYC)."]}